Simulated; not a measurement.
{"series": "on several surfaces: first SiH₂(NHtBu)₂ binds at X–H and loses NHtBu as tBuNH₂; and in this step the grafted group loses NHtBu as tBuNH₂ to another X–H", "what_changes": "the surface", "about": "These values are gathered from the members' own records, and the series may have further members that aren't given here. A pair of members is compared in the methods that have both. The methods disagree on it if two put it in opposite orders, each by more than any stated margin, and it's otherwise too close to tell if one is within that margin. Signs are counted likewise. A percentage is null where the mean size is within the margin. Agreement between methods doesn't show that they're right.", "quantities": [{"quantity": "the barrier from the lowest earlier minimum on the surface to the saddle, in eV", "methods_and_checks": [{"for": ["amorphous InGaZnO₄ with 6.9 OH per nm²", "hydroxylated α-Al₂O₃(0001), with 15.3 bridging OH per nm²"], "about": "Plane-wave PAW DFT on slabs in the DFT code, with no zero-point terms. A learned potential proposed the structures, r²SCAN+rVV10 converged them, and any other method is a single point on those. This sort of step missed our check against measurements. Against 4 measured apparent activation energies, of silanes with silica's OH and of water with Al–CH₃, with zero-point terms added, r²SCAN+rVV10 was off by 0.27 eV on average (31% of their mean size), and too low in 2. On the same structures the error was 0.26 eV (30%) in HSE06-D3(BJ), 0.28 eV (33%) in rev-vdW-DF2, 0.48 eV (56%) in RPBE. Of 5 differences over 0.3 eV between those cases, r²SCAN+rVV10 had the right sign in 3, and was off by 0.45 eV (55%) on average. One reference was measured in supercritical CO₂, and one is our slope through two measured rates. No barrier of a metal precursor, or on a nitride, was checked. As a rough test of energies, one molecule's ligand exchanges in r²SCAN+rVV10 released this share of a whole cycle's measured heat, which includes the film's condensation: 72% for Al₂O₃. RPBE has no dispersion term, so can put a state that dispersion binds, as it does a large adsorbed molecule, far too high. The methods' agreement is therefore also counted without it."}, {"for": ["amorphous SiO₂ with 4.1 OH per nm²", "β-Si₃N₄(0001) with 6.0 NH₂ and 6.0 NH per nm²"], "about": "Plane-wave PAW DFT on slabs in the DFT code, with no zero-point terms. A learned potential proposed the structures, r²SCAN+rVV10 converged them, and any other method is a single point on those. This sort of step missed our check against measurements. Against 4 measured apparent activation energies, of silanes with silica's OH and of water with Al–CH₃, with zero-point terms added, r²SCAN+rVV10 was off by 0.27 eV on average (31% of their mean size), and too low in 2. On the same structures the error was 0.26 eV (30%) in HSE06-D3(BJ), 0.28 eV (33%) in rev-vdW-DF2, 0.48 eV (56%) in RPBE. Of 5 differences over 0.3 eV between those cases, r²SCAN+rVV10 had the right sign in 3, and was off by 0.45 eV (55%) on average. One reference was measured in supercritical CO₂, and one is our slope through two measured rates. No barrier of a metal precursor, or on a nitride, was checked. As a rough test of energies, one molecule's ligand exchanges in r²SCAN+rVV10 released this share of a whole cycle's measured heat, which includes the film's condensation: 72% for Al₂O₃. RPBE has no dispersion term, so can put a state that dispersion binds, as it does a large adsorbed molecule, far too high. The methods' agreement is therefore also counted without it. A value “on a cluster” is a hybrid's on the slab, corrected to the named method on a cluster that is cut from it, and so isn't independent of that hybrid's."}], "members": [{"member": "amorphous InGaZnO₄ with 6.9 OH per nm²", "note": "Only a part of the step has a saddle."}, {"member": "amorphous SiO₂ with 4.1 OH per nm²", "note": "Its own record lists a doubt. Its step draws two distant sites together, and its energies may be far lower at a closer pair. Its first exchange was kept to paired silanols, and so may be at another site than that exchange's own record has. Its largest rise ends at a product far above its lowest. It lies at whichever site of one amorphous patch its own search chose, so a difference from another member can be that of their sites.", "r²SCAN+rVV10": 0.49, "CCSD(T) on a cluster": 0.53, "HSE06-D3(BJ)": 0.51, "rev-vdW-DF2": 0.41, "RPBE": 0.68, "ωB97M-V": 0.5}, {"member": "hydroxylated α-Al₂O₃(0001), with 15.3 bridging OH per nm²", "note": "Its own record lists a doubt.", "r²SCAN+rVV10": 0.87, "HSE06-D3(BJ)": 0.85, "rev-vdW-DF2": 0.79, "RPBE": 1.03, "ωB97M-V": 0.99}, {"member": "β-Si₃N₄(0001) with 6.0 NH₂ and 6.0 NH per nm²", "r²SCAN+rVV10": 2.05, "CCSD(T) on a cluster": 2.1, "HSE06-D3(BJ)": 1.97, "rev-vdW-DF2": 1.99, "RPBE": 2.36, "ωB97M-V": 2.08}], "agreement": {"margin": 0.03, "all methods but CCSD(T) on a cluster and RPBE": {"on_each_member's_sign": {"agree": 3, "disagree": 0}, "on_each_pair's_order": {"agree": 3, "disagree": 0}}, "all methods": {"on_each_member's_sign": {"agree": 3, "disagree": 0}, "on_each_pair's_order": {"agree": 3, "disagree": 0}}, "HSE06-D3(BJ) against r²SCAN+rVV10": {"on_each_member's_sign": {"agree": 3, "disagree": 0}, "on_each_pair's_order": {"agree": 3, "disagree": 0}, "mean_difference": -0.0267, "mean_absolute_difference_as_percent_of_the_mean_size": 3.5, "mean_absolute_difference_in_changes_between_members_as_percent_of_their_mean_size": 6.4}, "rev-vdW-DF2 against r²SCAN+rVV10": {"on_each_member's_sign": {"agree": 3, "disagree": 0}, "on_each_pair's_order": {"agree": 3, "disagree": 0}, "mean_difference": -0.0733, "mean_absolute_difference_as_percent_of_the_mean_size": 6.5, "mean_absolute_difference_in_changes_between_members_as_percent_of_their_mean_size": 1.3}, "ωB97M-V against r²SCAN+rVV10": {"on_each_member's_sign": {"agree": 3, "disagree": 0}, "on_each_pair's_order": {"agree": 3, "disagree": 0}, "mean_difference": 0.0533, "mean_absolute_difference_as_percent_of_the_mean_size": 4.7, "mean_absolute_difference_in_changes_between_members_as_percent_of_their_mean_size": 7.1}, "RPBE against r²SCAN+rVV10": {"on_each_member's_sign": {"agree": 3, "disagree": 0}, "on_each_pair's_order": {"agree": 3, "disagree": 0}, "mean_difference": 0.22, "mean_absolute_difference_as_percent_of_the_mean_size": 19.4, "mean_absolute_difference_in_changes_between_members_as_percent_of_their_mean_size": 9.6}, "CCSD(T) on a cluster against r²SCAN+rVV10": {"on_each_member's_sign": {"agree": 2, "disagree": 0}, "on_each_pair's_order": {"agree": 1, "disagree": 0}, "mean_difference": 0.045, "mean_absolute_difference_as_percent_of_the_mean_size": 3.5, "mean_absolute_difference_in_changes_between_members_as_percent_of_their_mean_size": 0.6}}}, {"quantity": "the largest rise on the whole way from the reactants to the products, any desorption included, in eV", "methods_and_checks": [{"for": ["amorphous InGaZnO₄ with 6.9 OH per nm²", "hydroxylated α-Al₂O₃(0001), with 15.3 bridging OH per nm²"], "about": "Plane-wave PAW DFT on slabs in the DFT code, with no zero-point terms. A learned potential proposed the structures, r²SCAN+rVV10 converged them, and any other method is a single point on those. This sort of step missed our check against measurements. Against 4 measured apparent activation energies, of silanes with silica's OH and of water with Al–CH₃, with zero-point terms added, r²SCAN+rVV10 was off by 0.27 eV on average (31% of their mean size), and too low in 2. On the same structures the error was 0.26 eV (30%) in HSE06-D3(BJ), 0.28 eV (33%) in rev-vdW-DF2, 0.48 eV (56%) in RPBE. Of 5 differences over 0.3 eV between those cases, r²SCAN+rVV10 had the right sign in 3, and was off by 0.45 eV (55%) on average. One reference was measured in supercritical CO₂, and one is our slope through two measured rates. No barrier of a metal precursor, or on a nitride, was checked. As a rough test of energies, one molecule's ligand exchanges in r²SCAN+rVV10 released this share of a whole cycle's measured heat, which includes the film's condensation: 72% for Al₂O₃. RPBE has no dispersion term, so can put a state that dispersion binds, as it does a large adsorbed molecule, far too high. The methods' agreement is therefore also counted without it."}, {"for": ["amorphous SiO₂ with 4.1 OH per nm²", "β-Si₃N₄(0001) with 6.0 NH₂ and 6.0 NH per nm²"], "about": "Plane-wave PAW DFT on slabs in the DFT code, with no zero-point terms. A learned potential proposed the structures, r²SCAN+rVV10 converged them, and any other method is a single point on those. This sort of step missed our check against measurements. Against 4 measured apparent activation energies, of silanes with silica's OH and of water with Al–CH₃, with zero-point terms added, r²SCAN+rVV10 was off by 0.27 eV on average (31% of their mean size), and too low in 2. On the same structures the error was 0.26 eV (30%) in HSE06-D3(BJ), 0.28 eV (33%) in rev-vdW-DF2, 0.48 eV (56%) in RPBE. Of 5 differences over 0.3 eV between those cases, r²SCAN+rVV10 had the right sign in 3, and was off by 0.45 eV (55%) on average. One reference was measured in supercritical CO₂, and one is our slope through two measured rates. No barrier of a metal precursor, or on a nitride, was checked. As a rough test of energies, one molecule's ligand exchanges in r²SCAN+rVV10 released this share of a whole cycle's measured heat, which includes the film's condensation: 72% for Al₂O₃. RPBE has no dispersion term, so can put a state that dispersion binds, as it does a large adsorbed molecule, far too high. The methods' agreement is therefore also counted without it. A value “on a cluster” is a hybrid's on the slab, corrected to the named method on a cluster that is cut from it, and so isn't independent of that hybrid's."}], "members": [{"member": "amorphous InGaZnO₄ with 6.9 OH per nm²", "note": "Its own record lists a doubt. Its step draws two distant sites together, and its energies may be far lower at a closer pair. Its largest rise ends at a product far above its lowest. It lies at whichever site of one amorphous patch its own search chose, so a difference from another member can be that of their sites.", "r²SCAN+rVV10": 1.3, "HSE06-D3(BJ)": 1.33, "rev-vdW-DF2": 1.17, "RPBE": 0.63, "ωB97M-V": 1.3}, {"member": "amorphous SiO₂ with 4.1 OH per nm²", "note": "Its own record lists a doubt. Its step draws two distant sites together, and its energies may be far lower at a closer pair. Its first exchange was kept to paired silanols, and so may be at another site than that exchange's own record has. Its largest rise ends at a product far above its lowest. It lies at whichever site of one amorphous patch its own search chose, so a difference from another member can be that of their sites.", "r²SCAN+rVV10": 0.84, "CCSD(T) on a cluster": 0.79, "HSE06-D3(BJ)": 0.92, "rev-vdW-DF2": 0.69, "RPBE": 0.68, "ωB97M-V": 0.82}, {"member": "hydroxylated α-Al₂O₃(0001), with 15.3 bridging OH per nm²", "note": "Its own record lists a doubt.", "r²SCAN+rVV10": 0.87, "HSE06-D3(BJ)": 0.85, "rev-vdW-DF2": 0.79, "RPBE": 1.03, "ωB97M-V": 0.99}, {"member": "β-Si₃N₄(0001) with 6.0 NH₂ and 6.0 NH per nm²", "r²SCAN+rVV10": 2.05, "CCSD(T) on a cluster": 2.1, "HSE06-D3(BJ)": 1.97, "rev-vdW-DF2": 1.99, "RPBE": 2.36, "ωB97M-V": 2.08}], "agreement": {"margin": 0.03, "all methods but RPBE and CCSD(T) on a cluster": {"on_each_member's_sign": {"agree": 4, "disagree": 0}, "on_each_pair's_order": {"agree": 5, "disagree": 1}}, "all methods": {"on_each_member's_sign": {"agree": 4, "disagree": 0}, "on_each_pair's_order": {"agree": 3, "disagree": 3}}, "HSE06-D3(BJ) against r²SCAN+rVV10": {"on_each_member's_sign": {"agree": 4, "disagree": 0}, "on_each_pair's_order": {"agree": 5, "disagree": 0, "too_close_to_tell": 1}, "mean_difference": 0.0025, "mean_absolute_difference_as_percent_of_the_mean_size": 4.2, "mean_absolute_difference_in_changes_between_members_as_percent_of_their_mean_size": 13.1}, "rev-vdW-DF2 against r²SCAN+rVV10": {"on_each_member's_sign": {"agree": 4, "disagree": 0}, "on_each_pair's_order": {"agree": 5, "disagree": 0, "too_close_to_tell": 1}, "mean_difference": -0.105, "mean_absolute_difference_as_percent_of_the_mean_size": 8.3, "mean_absolute_difference_in_changes_between_members_as_percent_of_their_mean_size": 7.9}, "ωB97M-V against r²SCAN+rVV10": {"on_each_member's_sign": {"agree": 4, "disagree": 0}, "on_each_pair's_order": {"agree": 5, "disagree": 0, "too_close_to_tell": 1}, "mean_difference": 0.0325, "mean_absolute_difference_as_percent_of_the_mean_size": 3.4, "mean_absolute_difference_in_changes_between_members_as_percent_of_their_mean_size": 11.1}, "RPBE against r²SCAN+rVV10": {"on_each_member's_sign": {"agree": 4, "disagree": 0}, "on_each_pair's_order": {"agree": 3, "disagree": 2, "too_close_to_tell": 1}, "mean_difference": -0.09, "mean_absolute_difference_as_percent_of_the_mean_size": 25.7, "mean_absolute_difference_in_changes_between_members_as_percent_of_their_mean_size": 80.3}, "CCSD(T) on a cluster against r²SCAN+rVV10": {"on_each_member's_sign": {"agree": 2, "disagree": 0}, "on_each_pair's_order": {"agree": 1, "disagree": 0}, "mean_difference": 0.0, "mean_absolute_difference_as_percent_of_the_mean_size": 3.5, "mean_absolute_difference_in_changes_between_members_as_percent_of_their_mean_size": 8.3}}}, {"quantity": "the reaction energy, in eV", "methods_and_checks": [{"for": ["amorphous InGaZnO₄ with 6.9 OH per nm²", "hydroxylated α-Al₂O₃(0001), with 15.3 bridging OH per nm²"], "about": "Plane-wave PAW DFT on slabs in the DFT code, with no zero-point terms. A learned potential proposed the structures, r²SCAN+rVV10 converged them, and any other method is a single point on those. This sort of step missed our check against measurements. Against 4 measured apparent activation energies, of silanes with silica's OH and of water with Al–CH₃, with zero-point terms added, r²SCAN+rVV10 was off by 0.27 eV on average (31% of their mean size), and too low in 2. On the same structures the error was 0.26 eV (30%) in HSE06-D3(BJ), 0.28 eV (33%) in rev-vdW-DF2, 0.48 eV (56%) in RPBE. Of 5 differences over 0.3 eV between those cases, r²SCAN+rVV10 had the right sign in 3, and was off by 0.45 eV (55%) on average. One reference was measured in supercritical CO₂, and one is our slope through two measured rates. No barrier of a metal precursor, or on a nitride, was checked. As a rough test of energies, one molecule's ligand exchanges in r²SCAN+rVV10 released this share of a whole cycle's measured heat, which includes the film's condensation: 72% for Al₂O₃. RPBE has no dispersion term, so can put a state that dispersion binds, as it does a large adsorbed molecule, far too high. The methods' agreement is therefore also counted without it."}, {"for": ["amorphous SiO₂ with 4.1 OH per nm²", "β-Si₃N₄(0001) with 6.0 NH₂ and 6.0 NH per nm²"], "about": "Plane-wave PAW DFT on slabs in the DFT code, with no zero-point terms. A learned potential proposed the structures, r²SCAN+rVV10 converged them, and any other method is a single point on those. This sort of step missed our check against measurements. Against 4 measured apparent activation energies, of silanes with silica's OH and of water with Al–CH₃, with zero-point terms added, r²SCAN+rVV10 was off by 0.27 eV on average (31% of their mean size), and too low in 2. On the same structures the error was 0.26 eV (30%) in HSE06-D3(BJ), 0.28 eV (33%) in rev-vdW-DF2, 0.48 eV (56%) in RPBE. Of 5 differences over 0.3 eV between those cases, r²SCAN+rVV10 had the right sign in 3, and was off by 0.45 eV (55%) on average. One reference was measured in supercritical CO₂, and one is our slope through two measured rates. No barrier of a metal precursor, or on a nitride, was checked. As a rough test of energies, one molecule's ligand exchanges in r²SCAN+rVV10 released this share of a whole cycle's measured heat, which includes the film's condensation: 72% for Al₂O₃. RPBE has no dispersion term, so can put a state that dispersion binds, as it does a large adsorbed molecule, far too high. The methods' agreement is therefore also counted without it. A value “on a cluster” is a hybrid's on the slab, corrected to the named method on a cluster that is cut from it, and so isn't independent of that hybrid's."}], "members": [{"member": "amorphous InGaZnO₄ with 6.9 OH per nm²", "note": "Its own record lists a doubt. Its step draws two distant sites together, and its energies may be far lower at a closer pair. Its largest rise ends at a product far above its lowest. It lies at whichever site of one amorphous patch its own search chose, so a difference from another member can be that of their sites.", "r²SCAN+rVV10": 0.24, "HSE06-D3(BJ)": 0.33, "rev-vdW-DF2": 0.28, "RPBE": -0.49, "ωB97M-V": 0.25}, {"member": "amorphous SiO₂ with 4.1 OH per nm²", "note": "Its own record lists a doubt. Its step draws two distant sites together, and its energies may be far lower at a closer pair. Its first exchange was kept to paired silanols, and so may be at another site than that exchange's own record has. Its largest rise ends at a product far above its lowest. It lies at whichever site of one amorphous patch its own search chose, so a difference from another member can be that of their sites.", "r²SCAN+rVV10": 0.26, "HSE06-D3(BJ)": 0.39, "rev-vdW-DF2": 0.29, "RPBE": -0.45, "ωB97M-V": 0.28}, {"member": "hydroxylated α-Al₂O₃(0001), with 15.3 bridging OH per nm²", "note": "Its own record lists a doubt.", "r²SCAN+rVV10": 0.46, "HSE06-D3(BJ)": 0.48, "rev-vdW-DF2": 0.41, "RPBE": -0.34, "ωB97M-V": 0.46}, {"member": "β-Si₃N₄(0001) with 6.0 NH₂ and 6.0 NH per nm²", "r²SCAN+rVV10": 0.66, "CCSD(T) on a cluster": 0.61, "HSE06-D3(BJ)": 0.61, "rev-vdW-DF2": 0.62, "RPBE": 0.23, "ωB97M-V": 0.61}], "agreement": {"margin": 0.03, "all methods but RPBE and CCSD(T) on a cluster": {"on_each_member's_sign": {"agree": 4, "disagree": 0}, "on_each_pair's_order": {"agree": 5, "disagree": 0, "too_close_to_tell": 1}}, "all methods": {"on_each_member's_sign": {"agree": 1, "disagree": 3}, "on_each_pair's_order": {"agree": 5, "disagree": 0, "too_close_to_tell": 1}}, "HSE06-D3(BJ) against r²SCAN+rVV10": {"on_each_member's_sign": {"agree": 4, "disagree": 0}, "on_each_pair's_order": {"agree": 5, "disagree": 0, "too_close_to_tell": 1}, "mean_difference": 0.0475, "mean_absolute_difference_as_percent_of_the_mean_size": 17.9, "mean_absolute_difference_in_changes_between_members_as_percent_of_their_mean_size": 41.8}, "rev-vdW-DF2 against r²SCAN+rVV10": {"on_each_member's_sign": {"agree": 4, "disagree": 0}, "on_each_pair's_order": {"agree": 5, "disagree": 0, "too_close_to_tell": 1}, "mean_difference": -0.005, "mean_absolute_difference_as_percent_of_the_mean_size": 9.9, "mean_absolute_difference_in_changes_between_members_as_percent_of_their_mean_size": 23.3}, "ωB97M-V against r²SCAN+rVV10": {"on_each_member's_sign": {"agree": 4, "disagree": 0}, "on_each_pair's_order": {"agree": 5, "disagree": 0, "too_close_to_tell": 1}, "mean_difference": -0.005, "mean_absolute_difference_as_percent_of_the_mean_size": 4.9, "mean_absolute_difference_in_changes_between_members_as_percent_of_their_mean_size": 15.1}, "RPBE against r²SCAN+rVV10": {"on_each_member's_sign": {"agree": 1, "disagree": 3}, "on_each_pair's_order": {"agree": 5, "disagree": 0, "too_close_to_tell": 1}, "mean_difference": -0.667, "mean_absolute_difference_as_percent_of_the_mean_size": 164.8, "mean_absolute_difference_in_changes_between_members_as_percent_of_their_mean_size": 77.4}}}]}